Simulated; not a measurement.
{"step": "Ru(CH3)Cl(CO)3* + H* → RuCl(CO)3* + CH4*", "face": "Ru(0001)", "about": "Part of a network of reactions for the thermal atomic layer deposition of Ru on itself. The slab was cut from the crystal at rev-vdW-DF2's lattice (a = 2.711, c = 4.276 Å), and is 6.4 Å thick, with its lowest 50% of atoms held. In rev-vdW-DF2's tests of this slab with Cl, CO and an adatom, a finer k-mesh than the energies' moved an energy of adsorption by up to 0.01 eV (0.5%), a wider cell (where the site was the same) by 0.01 eV (0.6%), and more held layers by 0.07 eV (3.3%), where the percentages are of those energies' mean size.", "method": "Plane-wave PAW DFT in our DFT code. rev-vdW-DF2 made the structures and vibrations, from starts that learned potentials proposed, and r²SCAN+rVV10, optB88-vdW and RPBE are single points on those structures. optB88-vdW is close kin to rev-vdW-DF2, so their agreement shows little, and RPBE has no dispersion, so it binds large fragments too weakly. A star marks what is adsorbed. Each fragment is alone in its cell on a clean face, where a film that grows is crowded and rough. Energies are electronic, with no zero-point energy unless they say so. The slab is Ru64, with its lowest 32 atoms held, in a cell of 1.02 nm² by 25 Å, with a dipole correction. Its k-mesh is 2×2 shifted for structures and 3×3 shifted for energies, which are extrapolated from a Gaussian smearing of 0.2 eV. Each energy had a search for lower electronic states. rev-vdW-DF2's also tested for a magnet, and the other methods have spin only where it found one. Wavenumbers are with the slab held still, so by the reduced mass the stretch of a bond to one of its atoms is too low, by up to about half where that atom is much the lighter. Reactants and products are each at their lowest found, and apart, from runs that aren't among those timed here. Atoms count as bonded within 1.22 times the sum of their covalent radii plus 0.1 Å, and hollows of different stacking aren't told apart.", "search": "The learned potential PET-MAD began 18 scans and 40 guesses with the bonds half made, and refined the lowest, which it also tried at 24 other places. Another learned potential climbed from 32 copies of the lowest tops. DFT tried 3 of the lowest paths, and a lower one may exist. Moves between sites and conformers are taken to be faster than the step. One calculator jumped between all these structures, which is the likely cause of any warning on its trajectory's energy.", "known_errors": ["Against 15 barriers of small molecules on Ru, Rh, Ir and NiAl, derived from measurements (three are those of functionals that match molecular beams, one of them RPBE), the mean absolute error was 0.41 eV (46% of the mean size) in rev-vdW-DF2, 0.50 (55%) in r²SCAN+rVV10, 0.35 (39%) in optB88-vdW and 0.16 (18%) in RPBE. On average rev-vdW-DF2 put the 7 from the gas 0.56 eV (77%) too low, the 5 splittings on the surface 0.29 eV (31%) too low and the 3 recombinations 0.28 eV (22%) too high. In rev-vdW-DF2, 29 differences between them of over 0.2 eV (0.87 on average) were 58% off, and 86% had the right sign. So rev-vdW-DF2 missed our pass mark (0.2 eV and 25%, with differences under 50% off and 85% right in sign). RPBE met it. Trends between faces are barely tested. No measured case had a halogen, a precursor or a large ligand, or was on Mo or a silicide.", "In all 26 whole reactions that were checked against tabulated enthalpies (of metal halides, carbonyls and RuO₄), all four methods put the way from the gaseous precursor to the film too far uphill, by a mean 1.6 to 1.9 eV a molecule (47% to 57% of the mean size). Their spread doesn't show this error, and how it's shared among the steps is unknown.", "A random 162 steps were searched again on PET-MAD alone, about three times as hard and from another seed. In rev-vdW-DF2 its top was over 0.1 eV lower (about 14% of a typical barrier) in 24, and that much higher in 11. Only 10 of the lower ones were converged saddles that lead to the products, and those were at most 0.5 eV lower.", "As a test of the program alone, VASP made r²SCAN+rVV10 single points on the same structures for 1099 steps of smaller fragments without spin. Its barriers differed from our DFT code's by a mean 0.004 eV (0.6% of their mean size), and by at most 0.03."], "outcome": "The top is a saddle that was converged on DFT's forces, with a negative curvature along its mode. DFT relaxations from its two sides gave the structures before and after it. Those could stop at 0.05 eV/Å, so either may be a shelf and no true minimum.", "top_above_the_reactants_eV": {"rev-vdW-DF2": 1.27, "r²SCAN+rVV10": 1.34, "optB88-vdW": 1.25, "RPBE": 1.1, "range": "0.24 eV, 19% of their mean size (0.09 eV without RPBE)"}, "reaction_energy_eV": {"rev-vdW-DF2": -0.32, "r²SCAN+rVV10": -0.29, "optB88-vdW": -0.39, "RPBE": -0.64, "range": "0.35 eV, 85% of their mean size (0.10 eV without RPBE)", "signs": "agree"}, "rates": {"about": "By transition-state theory, at kT/h over the highest in free energy of the top and the two sides, with no tunnelling, diffusion or count of equivalent paths. Where two fragments meet, a constant is per site, and is to be multiplied by both coverages. The adsorbate's atoms vibrate harmonically on a rigid slab, with imaginary modes and those under 50 cm⁻¹ raised to that, which understates the entropy of what is loosely bound.", "°C": [200, 300, 400], "forward": {"rev-vdW-DF2_zero_point_change_to_the_top_eV": 0.01, "rev-vdW-DF2_prefactor_over_the_top_at_300_°C_per_s": "1.3e+13", "log10_rate_constant_per_s": {"rev-vdW-DF2": [-0.5, 1.9, 3.6], "r²SCAN+rVV10": [-1.3, 1.3, 3.1], "optB88-vdW": [-0.3, 2.1, 3.8], "RPBE": [1.3, 3.4, 4.9], "range": [2.6, 2.1, 1.8], "range_without_RPBE": [1.0, 0.8, 0.7]}}, "backward": {"rev-vdW-DF2_zero_point_change_to_the_top_eV": -0.08, "rev-vdW-DF2_prefactor_over_the_top_at_300_°C_per_s": "5.4e+10", "log10_rate_constant_per_s": {"rev-vdW-DF2": [-5.3, -2.6, -0.6], "r²SCAN+rVV10": [-5.8, -3.0, -1.0], "optB88-vdW": [-5.9, -3.0, -1.0], "RPBE": [-7.0, -3.9, -1.8], "range": [1.7, 1.3, 1.2], "range_without_RPBE": [0.6, 0.4, 0.4]}}}, "in_rev-vdW-DF2": {"apart": {"Ru(CH3)Cl(CO)3*": "Ru to 3 Ru; C to 3 Ru; C to 1 Ru (×2); Cl to 1 Ru", "H*": "H to 3 Ru", "RuCl(CO)3*": "Ru to 3 Ru; C to 1 Ru (×2); C to 3 Ru; Cl to 1 Ru", "CH4*": "no bond to the slab"}, "along_the_path": {"before": {"eV_against_the_top_on_the_structures_mesh": -0.23, "parting_Ru1–C2_Å": 2.2, "forming_C2–H13_Å": 2.19, "bonded": "Ru to 3 Ru; C to 1 Ru; C to 2 Ru; O to 1 Ru; Cl to 1 Ru; H to 1 Ru"}, "top": {"eV_against_the_top_on_the_structures_mesh": 0.0, "parting_Ru1–C2_Å": 2.31, "forming_C2–H13_Å": 1.56, "bonded": "Ru to 3 Ru; C to 1 Ru; C to 2 Ru; O to 1 Ru; Cl to 1 Ru; H to 1 Ru"}, "after": {"eV_against_the_top_on_the_structures_mesh": -1.06, "parting_Ru1–C2_Å": 4.32, "forming_C2–H13_Å": 1.11, "bonded": "Ru to 3 Ru; C to 3 Ru; O to 1 Ru (×2); C to 2 Ru; Cl to 3 Ru"}}, "at_the_top": {"bonds_to_the_slab_Å": {"Ru1–Ru(s)": [2.72, 2.73, 2.79], "C8–Ru(s)": [2.04], "C10–Ru(s)": [2.02, 2.38], "O11–Ru(s)": [2.24], "Cl12–Ru(s)": [2.4], "H13–Ru(s)": [1.93]}, "own_bonds_Å": {"Ru1–C2": 2.31, "Ru1–C6": 1.93, "C6–O7": 1.15, "Ru1–C8": 2.09, "C8–O9": 1.19, "Ru1–C10": 2.04, "C10–O11": 1.23, "Ru1–Cl12": 2.56, "Ru1–H13": 1.77}, "bader_charge_e": -0.92, "bader_charges_e": {"Ru1": 0.69, "C2": -0.2, "C6": 0.99, "O7": -1.09, "C8": 0.74, "O9": -1.1, "C10": 0.53, "O11": -1.09, "Cl12": -0.46}, "work_function_eV": {"clean": 5.3, "with_it": 5.37}, "d_band_centre_of_the_bonded_atoms_when_clean_eV": -1.46, "largest_move_of_a_slab_atom_Å": 0.17, "wavenumbers_cm-1": "848i 42 54 58 70 84 96 110 130 146 161 184 202 229 234 281 313 356 385 397 413 422 444 453 495 530 554 891 904 1186 1385 1404 1495 1511 1754 2021 2938 3027 3071", "structure_Å": "Ru1 0.00 0.00 2.29; C2 0.96 1.82 3.35; H3 1.83 2.34 2.91; H4 0.17 2.53 3.59; H5 1.32 1.31 4.25; C6 -0.18 -0.73 4.07; O7 -0.27 -1.15 5.13; C8 1.98 -0.67 2.13; O9 2.88 -0.80 2.89; C10 -0.57 -1.88 1.74; O11 -0.43 -3.02 2.16; Cl12 -2.25 1.20 2.41; H13 0.62 1.60 1.84; Ru(s) 1.54 -0.94 0.16; Ru(s) 0.16 1.43 -0.02; Ru(s) -1.23 -0.97 0.05; Ru(s) 0.13 -3.37 0.02; Ru(s) -2.56 1.37 0.04"}}, "doubts": ["Some of these results are doubtful; see the notes after them."], "notes_on_the_results": {"doubts": ["Ru(CH3)Cl(CO)3* has a ligand that touches its Ru only by another atom than the usual C, which is 2.68 Å away.", "RuCl(CO)3* has a ligand that touches its Ru only by another atom than the usual C, which is 2.65 Å away."]}, "run_times": ["a search for a fragment's poses with the learned potential PET-MAD (76 atoms): 1,007 s on 16 vCPUs (AMD EPYC).", "a search for a step's saddles with the learned potential PET-MAD (77 atoms): 2,534 s on 16 vCPUs (Intel Xeon).", "rev-vdW-DF2 search for a saddle and its ends in our DFT code, with the learned potential PET-MAD choosing the steps, 2 runs (77 atoms): 492 to 1,322 s each on 16 vCPUs (AMD EPYC).", "rev-vdW-DF2 relaxation of a slab in our DFT code (64 atoms): 29 s on 16 vCPUs (AMD EPYC).", "rev-vdW-DF2 single point on a slab in our DFT code, with a search for lower electronic states, 3 runs (64 to 77 atoms): 18 to 620 s each on 16 vCPUs (AMD EPYC, Intel Xeon).", "r²SCAN+rVV10 single point on a slab in our DFT code, with a search for lower electronic states, 2 runs (64 to 77 atoms): 115 to 183 s each on 16 vCPUs (AMD EPYC).", "optB88-vdW single point on a slab in our DFT code, with a search for lower electronic states, 2 runs (64 to 77 atoms): 35 to 63 s each on 16 vCPUs (AMD EPYC).", "RPBE single point on a slab in our DFT code, with a search for lower electronic states, 2 runs (64 to 77 atoms): 31 to 44 s each on 16 vCPUs (AMD EPYC).", "searches for saddles and their ends with a learned potential, and not DFT (77 atoms): 19 s on one shared H100.", "rev-vdW-DF2 force constants of an adsorbate by finite differences in our DFT code, 3 runs (77 atoms): 409 to 510 s each on 16 vCPUs (AMD EPYC, Intel Xeon)."]}